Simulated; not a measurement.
{"formula": "Ag5Au2Zn4", "space_group": "C2/m", "property": "Mössbauer parameters", "of": {"nucleus": "197Au"}, "method": {"name": "r²SCAN", "program": "dft", "known_error": "Those of linear gold(I) were 11 to 38% too small, and those of square-planar gold(III) up to 1.9 mm/s off, most of all where the measured one is near zero."}, "notes": ["Spin–orbit coupling is left out, which can move the gradients at and beside Au. In our tests it moved some heavy elements' by next to nothing, and Bi's in Bi₂Se₃ by over half."], "values": {"sites": {"Au": {"isomer_shift_mm_per_s": null, "quadrupole_splitting_mm_per_s": -0.67, "Vzz_1e21_V_per_m2": -6.22, "asymmetry": 0.3, "Vzz_axis": "at 71° to its shortest bond (to Zn)"}}}, "structure": {"cell": {"a": 9.205, "b": 4.047, "c": 9.694, "beta": 101.3}, "sites": [["Ag", "2a", 0, 0, 0], ["Ag", "4i", 0.2851, 0, 0.9062], ["Ag", "4i", 0.3584, 0, 0.5508], ["Au", "4i", 0.0782, 0, 0.6487], ["Zn", "4i", 0.1901, 0, 0.2755], ["Zn", "4i", 0.4447, 0, 0.1774]], "relaxed_in": "r²SCAN", "starting_structure": "a calculated one from the Alexandria database"}, "ground_state": {"method": "r²SCAN", "program": "dft", "energy_above_hull_meV_per_atom": 27, "magnetic_order": "none"}, "notes_on_the_results": {"notes": ["The parameters are for atoms at rest. Velocities are for the γ ray of 77.3 keV. The splitting has the sign of eQVzz, for the ground level's tabulated quadrupole moment Q of +547 mb (Stone, IAEA, INDC(NDS)-0833, 2021).", "At Au the isomer shift comes out as +1.82 mm/s.", "At Au, a coarser mesh of k-points changes the quadrupole splitting by 0.05 mm/s.", "By Löwdin's projections in the DFT code, Au's d orbitals hold 9.79 electrons, and dxy + dx²−y² − (dxz + dyz)/2 − dz² is 0.00, with z along the axis of Vzz. These counts move charge from anions to cations, so they compare only between sites with like neighbours, and to about 0.03 electron. A positive imbalance makes Vzz more positive, but uneven p orbitals, which aren't counted, often outweigh it.", "The isomer shift is against a source in Pt, from the density at the nucleus by a straight line that is fitted to the measured shifts of 12 sites. It misses those by nearly a fifth of their range, so the shift isn't given as a value."]}, "run_times": {"this_property": ["r²SCAN single point with electric field gradients (11 atoms, 1,152 k-points): 54 s on 16 vCPUs (Intel Xeon).", "r²SCAN single point with electric field gradients on a coarser k-mesh as a check (11 atoms, 540 k-points): 2.1 min on 4 vCPUs (Intel Xeon).", "r²SCAN single point (11 atoms, 576 k-points): 23 s on 16 vCPUs (AMD EPYC).", "Together these used 29 vCPU-minutes."]}}